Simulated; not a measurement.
{"formula": "Mg4TeSe3", "space_group": "R3m", "property": "point defect", "of": {"defect": "Mg vacancy", "site": ["Mg", "3a", 0, 0, 0]}, "method": {"name": "r²SCAN+rVV10 supercell at one k-point, searched from several starting structures in PBEsol, corrected for its size, and set against HSE06's band edges", "program": "VASP 6.6.1, with our DFT code for the band edges and the permittivity, and pydefect 0.10.1 for the correction", "known_error": "This sort of defect wasn't checked systematically, but donors' levels deeper than 0.1 eV were 0.4 eV from measured ones on average, and anion vacancies' 0.6 eV, and localised holes were up to 0.8 eV too deep; formation energies were 0.5 eV off for Schottky and Frenkel pairs, nearly all in halides, and a like calculation of neutral oxygen vacancies was 0.8 eV off."}, "notes": ["Charges from +2 to −2 were calculated, in a supercell of 56 atoms whose images lie 11.3 Å apart. There, at one mean-value k-point, away from Γ, VASP relaxed 31 defect structures with PBEsol, and then, with r²SCAN+rVV10, the best at each charge that the defect held. A relaxation stops, often at its first step in the second functional, once it is predicted to gain under 4 meV more in the first or 8 meV in the second, and that gain is counted. One that runs out of steps may have up to 50 meV left. The size correction (after Kumagai and Oba) uses a static permittivity of 6.9. Of three sites it is on the one that is lowest at a charge of −2, by 0.23 and 0.30 eV in PBEsol. Its other charges were started only there, and on another site its levels may differ. Of the four sites that Mg has, only three were calculated.", "At a charge of 0 or above, the vacancy's holes can bond the anions around it in many ways. So further starting structures brought those anions together, or moved one towards the empty site. The most promising new structures, if any, were also relaxed in r²SCAN+rVV10, and count where it finds them clearly lower. A still lower one isn't ruled out.", "The remaining notes are on the crystal's structure and ground state.", "The gap in r²SCAN+rVV10 is typically 20 to 30% too narrow, by our tests.", "With spin–orbit coupling a gap in r²SCAN+rVV10 is usually too narrow, so it needn't be nearer the real one than the gap without."], "caution": "Some of these results are doubtful; see the notes after them.", "values": {"host_band_gap_eV": 2.46, "stable_charges": [0, -1, -2], "further_charges_may_be_stable": true, "transition_levels": [{"charges": "0/-1", "above_valence_band_eV": null, "below_conduction_band_eV": null}, {"charges": "-1/-2", "above_valence_band_eV": 1.96, "below_conduction_band_eV": 0.5}], "formation_energy_with_fermi_level_at_valence_band_top_eV": {"0": null, "-1": 2.21, "-2": 4.17}, "formation_energy_with_fermi_level_in_mid_gap_eV": 0.98, "growth_for_these_energies": {"favours_the_defect": "most", "chemical_potentials_from_elements_at_0_K_eV": {"Mg": -1.97}, "in_equilibrium_with": ["the phases into which the crystal would decompose, in its place", "solid MgTe from the Materials Project", "solid MgTe₂ from the Materials Project"]}, "opposite_growth": {"chemical_potentials_from_elements_at_0_K_eV": {"Mg": 0.0}, "in_equilibrium_with": ["the phases into which the crystal would decompose, in its place", "elemental Mg"], "adds_to_formation_energy_eV": 1.97}, "unpaired_electrons": {"-1": 1, "-2": 0}, "capture_of_a_carrier": {"charge_before": -1, "captures": "electron", "zero_phonon_line_eV": 0.5, "relaxation_energy_eV": 0.37, "mean_phonon_energy_meV": 29, "huang_rhys_factor": 13.0, "classical_barrier_to_nonradiative_capture_eV": 0.01, "emission_peak_if_radiative_eV": null, "emission_width_at_300_K_eV": null}}, "structure": {"cell": {"a": 4.278, "c": 42.023}, "sites": [["Mg", "3a", 0, 0, 0], ["Mg", "3a", 0, 0, 0.2403], ["Mg", "3a", 0, 0, 0.4936], ["Mg", "3a", 0, 0, 0.7467], ["Te", "3a", 0, 0, 0.3065], ["Se", "3a", 0, 0, 0.0611], ["Se", "3a", 0, 0, 0.5547], ["Se", "3a", 0, 0, 0.8078]], "relaxed_in": "r²SCAN+rVV10", "starting_structure": "a calculated one, made by putting other elements into a structure from the Materials Project or the Crystallography Open Database and relaxing it with the learned potential PET-OMat"}, "ground_state": {"method": "r²SCAN+rVV10", "program": "our DFT code", "energy_above_hull_meV_per_atom": 37, "magnetic_order": "none"}, "notes_on_the_results": {"notes": ["Aligned by the mean electrostatic potential, HSE06's valence-band top lies 0.28 eV below r²SCAN+rVV10's, and its conduction-band bottom 0.03 eV above r²SCAN+rVV10's, whose gap is 2.15 eV with the supercell's settings. These values leave out spin–orbit coupling, which narrows the ground state's gap by 0.27 eV. Unless it is said below, a deep level stays put while those edges move, so its depth changes by that edge's shift.", "The level (0/−1) isn't given: a further hole may well be held like the one before it, but this method can't show how deeply. At the level (−1/−2) the hole is localised on a pair of Te that were 3.82 Å apart, though it is at the point of spreading. Its energy is taken from the orbital that it empties, in the distorted cell with that orbital filled, since r²SCAN would spread it out, and moves with the valence-band top from r²SCAN to HSE06. It isn't known whether the defect can turn positive.", "At a charge of −2, its nearest Se (at first 2.57 Å away) moves about 0.05 Å inwards, and its 3 nearest Te (at first 2.72 Å away) move about 0.25 Å inwards. At a charge of −1 the defect has the localised hole. It is shared by two Te, which close from 3.82 to 3.63 Å and hold 48% and 25% of its orbital.", "These energies put the crystal 37 meV per atom above its competing phases of other formulas, so it is taken as level with them, which narrows the chemical potentials' range or fixes them.", "At a charge of −1 the defect can capture an electron from the conduction-band bottom, which frees 0.50 eV. The atoms then move, by 4.0 amu^½ Å in mass-weighted distance, and give 0.37 eV to phonons, so the emission peaks at 0.13 eV. Of that relaxation, 0.12 eV is the correction for the cell's size, mostly for the ions' polarisation beyond it. The motion and its forces are only those within the cell. By the forces that set off that motion, the phonons' mean energy is 29 meV, and so the Huang–Rhys factor is 13. That makes the band 0.24 eV wide at half its height in the cold, and 0.34 eV at 300 K. The two states' parabolas cross 0.01 eV up, which is the classical barrier to capture without light. Any error in HSE06's gap passes into these energies. Stiff modes rule the phonons' mean energy, so the Huang–Rhys factor is a lower bound. By these energies so much of what the capture frees goes to phonons that it would hardly give light, so its peak and width are only for information. In our tests in GaN, this method's emission peaks were 0.15 to 0.9 eV too low.", "These further numbers aren't settled. States at a charge of +1 and 0 aren't counted, since this method can't put a further, loosely held hole on the same footing as the trapped first one. If they are counted, then by r²SCAN+rVV10's own states, at +2, +1, 0, −1 and −2, without the trapped one, (+1/0) lies 0.02 eV above the valence-band top, and (0/−1) lies 0.71 eV above the valence-band top.", "These numbers aren't settled, and are only for information. With the Fermi level at the valence-band top, the formation energy came out at 1.96 eV or less at a charge of 0. A bound isn't a run's energy, but that of the next charge with a weakly bound carrier added.", "With the Fermi level less than 0.37 eV below the conduction-band bottom its energy is below zero, so it would form until it had pushed the Fermi level back.", "HSE06 often makes so wide a gap too narrow, by a few tenths of an eV or, in the widest, by over 2 eV, so levels may lie further from one edge or both than is given, and one just inside the true gap may be missed. The edges' error also passes into the formation energies of charged states, and of those with a shallow or localised carrier."]}, "run_times": {"this_property": ["Our DFT code, r²SCAN single point, 2 runs (8 atoms): 5 s (49 k-points) and 6 s (196 k-points) on 4 vCPUs (AMD EPYC 9R45).", "Our DFT code, r²SCAN single point with band energies, 3 runs (8 atoms): from 6 s (49 k-points, bands at 8 k-points) to 15 s (49 k-points, bands at 41 k-points) on 4 vCPUs, summing to 30 s.", "Our DFT code, HSE06 single point with band energies (8 atoms, 49 k-points, bands at 1 k-point): 48 s on 16 vCPUs (Intel Xeon).", "Our DFT code, r²SCAN DFPT Γ-point phonons, permittivity and Born charges with their ground state (8 atoms, 100 k-points, further k-points of its own for the field's response): 5 s on one H100 GPU.", "pydefect, finite-size charge corrections, 36 runs: 2 to 4 s each on 4 vCPUs, summing to 86 s.", "Its runs, timed or not, include those on the perfect crystal, and any on an element, but not those behind its hull of competing phases."]}}